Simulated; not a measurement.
{"formula": "Ra2EuNbO6", "space_group": "Fm-3m", "property": "relaxed structure and formation energy", "method": {"name": "r²SCAN", "program": "dft", "known_error": "On oxides and halides in our tests, it missed measured formation enthalpies by 0.07 eV per atom and volumes by 1% on average."}, "notes": ["DFT took every step of the relaxation. No distortion of lower symmetry was looked for, except any that an order of spins or orbitals brings, so the crystal may be unstable against one.", "The hull is built from a list of measured and predicted phases of these elements, in the same method. Most of those were relaxed by a learned potential and then loosely by DFT, which in a few left the potential's cell as it was.", "In our tests the cohesive energies of 22 transition metals missed by 0.4 eV per atom on average, and a compound carries its elements' errors in proportion.", "The formation energy is relative to bcc Ra, distorted bcc Eu (antiferromagnetic in r²SCAN), bcc Nb and O₂ molecules.", "Nearly all the compounds of Ra from which the hull is built are copies of like elements' compounds, so a missing competing phase is likelier than usual.", "r²SCAN puts Eu's filled 4f levels too high, which narrows the gap of a compound of divalent Eu or closes it, and its volume can be 5% too small. It also binds trivalent Eu too weakly, by about 0.6 eV for each Eu atom beyond its usual error, in our test against measurement.", "Radium has no stable isotope, so this crystal is radioactive.", "Its gap is called direct or indirect in the zone of the magnetic cell, which is twice as large as the crystal's primitive cell and folds its bands.", "Beside the open 4f shell of trivalent Ce, Eu or Yb, the gap in r²SCAN usually opens at the 4f levels, and was 4 to 8 times too narrow in our tests on five oxides.", "r²SCAN can choose the wrong magnetic order, or give one to a crystal that really has none."], "caution": "Some of these results are doubtful; see the notes after them.", "values": {"formation_energy_eV_per_atom": -3.128, "energy_above_hull_meV_per_atom": 0, "cohesive_energy_eV_per_atom": 5.99, "band_gap_eV": 0.7, "gap_is_direct": false, "least_direct_gap_eV": 0.77, "density_g_per_cm3": 8.23, "volume_Å3_per_atom": 15.99, "magnetic_order": "antiferromagnetic", "kind_of_order_is_decided_in_this_method": false, "net_moment_μB_per_formula_unit": 0.0, "dimensions_of_bonding": 3, "is_polar": false, "nearest_neighbours_Å": {"Nb–O": 2.0, "Eu–O": 2.3, "Ra–O": 3.05}, "neighbours": {"Ra": "12 O at 3.05 Å [RaO₁₂ cuboctahedron]", "Eu": "6 O at 2.30 Å [EuO₆ octahedron]", "Nb": "6 O at 2.00 Å [NbO₆ octahedron]", "O": "1 Nb at 2.00 Å, 1 Eu at 2.30 Å and 4 Ra at 3.05 Å"}, "shortest_distances_of_other_pairs_Å": {"Ra–Eu": 3.73, "Ra–Nb": 3.73}, "lowest_mixture_of_other_formulas": [{"formula": "Ra4Nb2O9", "space_group": "P6_3/m", "share_of_atoms": 0.75, "formation_energy_eV_per_atom": -3.05, "structure_is_by_analogy": true}, {"formula": "Eu2O3", "space_group": "Ia-3", "share_of_atoms": 0.25, "formation_energy_eV_per_atom": -3.137}], "energy_above_that_mixture_meV_per_atom": -56}, "structure": {"cell": {"a": 8.616}, "sites": [["Ra", "8c", 0.25, 0.25, 0.25], ["Eu", "4a", 0, 0, 0], ["Nb", "4b", 0.5, 0.5, 0.5], ["O", "24e", 0.2674, 0, 0]], "relaxed_in": "r²SCAN", "before_relaxation": {"source": "a guess, made by putting other elements into another crystal's structure, with its cell estimated from like compounds, by learned potentials and a fit to DFT's volumes", "space_group": "I4/m", "cell": {"a": 6.096, "c": 8.727}, "sites": [["Ra", "4d", 0, 0.5, 0.25], ["Eu", "2a", 0, 0, 0], ["Nb", "2b", 0, 0, 0.5], ["O", "4e", 0, 0, 0.2659], ["O", "8h", 0.2276, 0.3046, 0]]}}, "notes_on_the_results": {"notes": ["The crystal's relaxation began in space group I4/m with 10 atoms in the primitive cell, and ended within 0.03 Å of the higher symmetry of space group Fm-3m.", "Through its 12 O, Ra shares faces with 6 Ra, 4 Eu and 4 Nb, and corners with 12 Ra. Through its 6 O, Eu shares faces with 8 Ra, and corners with 6 Nb. Through its 6 O, Nb shares faces with 8 Ra, and corners with 6 Eu.", "Another structure of this formula, one built by analogy with a form of Ba₂NdNbO₆, in space group C2/m, is level with the crystal, and has nearly the same volume.", "The relaxed crystal is itself among the listed phases, one built by analogy with a form of Ba₂EuNbO₆.", "Its Eu has a moment of about 6 μB, which marks it as trivalent, or nearly so. The real trivalent ion has no moment in its ground state, since its orbital moment, which is left out here, cancels its spin. r²SCAN also puts its one empty majority-spin 4f level at or just above the Fermi level, which closes any real gap or makes it far too narrow.", "The magnetic order is undecided, since the states that were compared may fill their orbitals differently.", "In its magnetic order, a distortion strains the crystal by up to 0.4%, which is averaged out in the structure that is given.", "Its bands and formation energy have no values with spin–orbit coupling, since the further runs for that didn't find the crystal's gap again, even without the coupling. In r²SCAN their gaps are 0.66 eV with it and 0.78 eV without it, on their own k-mesh."]}, "run_times": {"relaxation_and_ground_state": ["r²SCAN single point, 4 runs (10 atoms, spin-polarised): from 31 s (128 k-points, light settings) to 35 s (5×5×5 k-mesh, light settings) on 4 vCPUs, summing to 2.3 min.", "r²SCAN single point, 3 runs (20 atoms, 64 k-points, spin-polarised, light settings): 20 s to 3.1 min each on 16 vCPUs, summing to 3.9 min.", "r²SCAN relaxation, 5 runs (spin-polarised): from 24 s (10 atoms, 6×6×6 k-mesh, 2 steps) to 12 min (20 atoms, 108 k-points, 7 steps) on 16 vCPUs (Intel Xeon), summing to 22 min.", "r²SCAN single point with band energies, 4 runs (20 atoms, spin-polarised): from 35 s (32 k-points, bands at 15 k-points) to 5.3 min (108 k-points, bands at 260 k-points) on 16 vCPUs (Intel Xeon), summing to 11 min.", "r²SCAN+SOC single point with band energies (20 atoms, 32 k-points, bands at 15 k-points): 24 min on 16 vCPUs (Intel Xeon).", "Together these used 16 vCPU-hours."]}}